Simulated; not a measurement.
{"material": "amorphous Si₃N₄", "defect": "As in place of N", "method": "These results are calculated by density functional theory, in the hybrid HSE06 unless a key names another functional. The film is modelled by 6 periodic cells, with no surface, which were chosen from 32 for a low energy, a wide gap and few dangling bonds. First learned NEP potentials quenched them from the melt at about 20 K/ps and a chosen density, with springs against gas molecules, and the learned PET-MAD-S 1.6 annealed those. r²SCAN then aged each by keeping whichever of over 100 local disturbances lowered it, and r²SCAN+rVV10 relaxed it to zero stress. Plain r²SCAN then relaxed its atoms once more. Each site is a random N atom of a cell. The film only relaxes about the defect, and isn't melted or annealed with it, so an impurity that was there during growth may be bonded otherwise. Our plane-wave PAW DFT code relaxed each charge at fixed volume and spin, first in r²SCAN (500 eV) from distorted starts and from the neighbouring charges' structures, and then in HSE06 (450 eV) from the best of those, at Γ. Spin–orbit coupling and zero-point motion are left out. Charged cells have Kumagai and Oba's correction, and vertical levels that of Gake et al., both in our own code, with the film's dielectric constants from perturbation theory in r²SCAN, at Γ in one to three of its cells.", "known_error": "In our tests, mostly on vacancies, H and main-group guests in oxides and nitrides, a site's thermodynamic level in HSE06 moved by 0.05 eV in VASP at the same structures (root mean square), by 0.2 in a cell four times as large, and by 0.2 with 60% more starts, which moved a mean of six sites by 0.1. Most hardly moved, and a few by 1 eV or more. Those starts moved HSE06's vertical levels by 0.4 eV, and formation energies in both HSE06 and r²SCAN by 0.2, apart from two sites in Si₃N₄. Where we compared them, HSE06's gaps of such cells lay from about 1.5 eV under measured ones (SiO₂ and AlN) to about 1 over (Nb₂O₅), so whether a level near an edge is in a real film's gap isn't settled.", "check_against_measurements": "We found no measured level of an identified defect in an amorphous nitride. In HSE06, eleven vertical levels in amorphous oxides were 0.9 eV from measured absorption, photoemission and detrapping energies (root mean square), which misses our bar of 0.6, though an absorption also has the attraction that these leave out. The error in a change was 1.2 eV, against 2.1 for predicting none. HSE06's thermodynamic levels in two silicate glasses failed against redox potentials in melts: under 80% of pairs were in order, and changes were worse than predicting none. A melt compensates each charge and these cells don't, and the errors follow the defect's charge, by about 1 eV for each unit.", "warnings": ["Some of these results are doubtful; see the notes after them."], "definitions": "A level is the Fermi level at which two relaxed charges are equal in energy, whatever barrier lies between them. A vertical level keeps the atoms of its first charge, and has no attraction between electron and hole. Each method's edges are its own highest filled and lowest empty levels of the same cell with nothing added. They can be tail states, and they and the film's own traps can lie on the miscoordinated atoms that a fast quench leaves. U is the level at which a charge gains an electron less that at which it loses one. It is given only at sites where every carrier is on or beside the defect, so its mean needn't be the difference of the mean levels. A carrier counts as spread if under about half of it lies in a sphere of 15 atoms' volume. So small a cell can't hold a shallow, hydrogen-like state. A state with no unpaired electron is spin-restricted. Each method has its own state of each charge, which is the lowest that it found, except that one with a spread carrier has to be 0.7 eV lower to count, and one with a carrier trapped elsewhere 0.5 eV. Charges that weren't tried can be lower, as the film itself can trap further carriers. A bond is any contact within 0.45 Å of the covalent radii's sum that no third atom bridges at over 80°. Formation energies have the Fermi level at the method's own valence edge, and exchange atoms with black As and N₂ molecules. They leave out what the glass itself gained, where undoing the defect shows a gain. An atom's spin or share is that in its Voronoi cell.", "charges_tried": ["+1", "0", "−1"], "site": "5 of 6", "place_angstrom": [0.12, 5.37, 7.87], "bonds_of_the_N_that_was_there_in_r2scan": "Si at 1.72, Si at 1.76, Si at 2.00 Å", "the_host_cells_atoms_by_number_of_bonds_in_r2scan": {"N": {"3": 62, "4": 2}, "Si": {"4": 46, "5": 2}}, "structure_before_relaxing_made_from_the_r2scan_host": {"lattice_angstrom": [[10.525, -0.231, 0.111], [-0.231, 10.888, -0.115], [0.111, -0.115, 10.634]], "positions_angstrom": {"N1": [6.14, 2.13, 5.63], "N2": [4.15, 8.65, 9.41], "N3": [0.0, 9.87, 6.11], "N4": [9.1, 1.1, 1.69], "N5": [2.66, 4.14, 2.03], "N6": [0.7, 3.73, 5.88], "N7": [0.6, 5.98, 2.21], "N8": [2.1, 9.37, 7.78], "N9": [10.3, 8.04, 4.06], "N10": [5.44, 8.87, 4.57], "N11": [2.52, 6.54, 8.42], "N12": [10.25, 6.74, 10.46], "N13": [2.95, 8.1, 3.12], "N14": [2.86, 10.4, 5.28], "N15": [4.92, 2.4, 8.09], "N16": [0.61, 7.28, 6.35], "N17": [9.26, -0.08, 9.71], "N18": [9.66, 2.34, 9.97], "N19": [4.09, 3.38, 10.2], "N20": [3.01, 10.22, 1.38], "N21": [3.93, 6.18, 0.25], "N22": [1.98, 7.76, 0.43], "N23": [7.97, 9.68, 3.12], "N24": [8.22, 8.2, 5.68], "N25": [0.35, 0.19, 3.72], "N26": [6.12, 10.61, 1.55], "N27": [1.26, 1.12, 6.49], "N28": [5.15, 4.62, 6.05], "N29": [10.47, 2.83, 3.38], "N30": [7.03, 5.16, 3.85], "N31": [1.1, 1.26, 0.99], "N32": [8.49, 5.02, 9.68], "N33": [3.44, 2.35, 5.84], "N34": [2.41, 1.85, 3.49], "N35": [1.78, 5.57, 4.56], "N36": [8.13, 8.81, 0.47], "N37": [6.83, 9.54, 8.66], "N38": [6.42, 5.4, 0.99], "N39": [5.69, 7.95, 1.97], "N40": [5.95, 7.3, 7.39], "N41": [8.55, 3.98, 1.61], "N42": [3.24, 7.78, 5.89], "N43": [8.38, 3.35, 5.62], "N44": [6.32, 7.19, 10.03], "N45": [8.67, 6.76, 2.26], "N46": [4.72, 10.14, 7.23], "N47": [7.15, 2.58, 10.06], "N48": [4.84, 0.74, 3.73], "N49": [4.03, 1.66, 1.36], "N50": [7.44, 1.88, 3.26], "N51": [3.21, 0.65, 9.47], "N52": [7.64, 5.71, 6.67], "N53": [7.04, 10.66, 5.75], "N54": [5.97, 4.81, 8.76], "N55": [2.23, 3.36, 8.13], "N56": [9.67, 5.49, 4.77], "N57": [7.55, 1.21, 7.78], "N58": [4.93, 3.42, 3.47], "N59": [4.44, 6.27, 3.86], "N60": [1.66, 4.91, 10.36], "N61": [8.75, 7.65, 8.43], "N62": [0.15, 9.09, 1.59], "N63": [9.34, 1.27, 5.51], "Si64": [6.0, 5.54, 7.22], "Si65": [1.6, 10.38, 6.49], "Si66": [8.34, 9.19, 9.41], "Si67": [9.95, 9.41, 3.14], "Si68": [3.11, 4.68, 0.42], "Si69": [2.07, 8.8, 1.75], "Si70": [3.39, 1.04, 4.69], "Si71": [2.76, 0.76, 0.57], "Si72": [5.68, 3.25, 9.38], "Si73": [6.94, 5.61, 9.91], "Si74": [6.44, 10.62, 7.35], "Si75": [1.4, 4.75, 3.05], "Si76": [4.68, 0.23, 2.08], "Si77": [8.56, 3.54, 10.53], "Si78": [7.62, 5.35, 2.2], "Si79": [7.73, 0.42, 2.46], "Si80": [8.31, 1.43, 9.26], "Si81": [0.03, 0.45, 5.46], "Si82": [3.52, 10.02, 8.53], "Si83": [10.05, 1.04, 0.24], "Si84": [0.92, 6.4, 0.55], "Si85": [4.72, 7.88, 3.34], "Si86": [3.43, 2.38, 8.95], "Si87": [5.4, 6.75, 0.8], "Si88": [5.9, 2.08, 3.99], "Si89": [7.67, 7.37, 7.05], "Si90": [4.92, 2.91, 6.47], "Si91": [7.75, 1.63, 6.09], "Si92": [7.14, 9.31, 4.81], "Si93": [3.21, 7.25, 9.87], "Si94": [9.61, 6.15, 8.97], "Si95": [9.91, 2.84, 5.18], "Si96": [3.59, 2.8, 2.58], "Si97": [9.41, 7.81, 1.01], "Si98": [4.15, 9.3, 5.74], "Si99": [8.1, 4.95, 5.23], "Si100": [0.47, 5.53, 5.91], "Si101": [5.34, 4.91, 4.3], "Si102": [8.87, 2.61, 2.54], "Si103": [2.08, 7.7, 7.17], "Si104": [0.91, 1.52, 2.78], "Si105": [9.96, 6.51, 3.39], "Si106": [2.89, 6.87, 4.43], "Si107": [6.92, 9.07, 1.65], "Si108": [1.61, 4.97, 8.63], "Si109": [10.02, 8.13, 5.72], "Si110": [5.72, 8.21, 8.82], "Si111": [1.89, 2.71, 6.55], "As112": [0.12, 5.37, 7.87]}}, "gap_in_hse06_ev": 4.1, "gap_in_r2scan_ev": 3.12, "levels": [{"charges": "+1/0", "above_valence_edge_in_hse06_ev": 1.04, "below_conduction_edge_in_hse06_ev": 3.07, "above_valence_edge_in_r2scan_ev": 0.44}, {"charges": "0/−1", "above_valence_edge_in_hse06_ev": 2.94, "below_conduction_edge_in_hse06_ev": 1.16, "above_valence_edge_in_r2scan_ev": 2.23, "notes_on_hse06": ["Here a carrier lies mainly on the film's atoms beyond the defect's first neighbours at charge −1, in a trap that the film has anyway or that the defect made."]}], "vertical_levels": [{"from_charge": "+1", "to_charge": "0", "above_valence_edge_in_hse06_ev": 2.0, "below_conduction_edge_in_hse06_ev": 2.11}, {"from_charge": "0", "to_charge": "+1", "above_valence_edge_in_hse06_ev": 0.2, "below_conduction_edge_in_hse06_ev": 3.91}], "states_in_hse06": [{"charge": "+1", "unpaired_electrons": 1, "carriers": "on or beside the defect", "lowest_of_the_charges_tried_at_fermi_levels": "below 1.04 eV", "formation_energy_in_r2scan_ev": 2.25, "correction_included_in_hse06_ev": 0.38, "bonds_of_the_added_As": "Si at 2.24, Si at 2.29, Si at 2.36 Å", "atoms_with_most_spin": [{"atom": "As112", "spin": 0.51}, {"atom": "N16", "spin": 0.2, "from_the_added_atom_angstrom": 2.7, "bonds": "Si at 1.77, Si at 1.78, Si at 1.84 Å"}], "unpaired_electrons_tried_in_either_method": [1], "starts": {"HSE06": 1, "r²SCAN": 11}, "largest_force_ev_per_angstrom": 0.015, "relaxed_positions_of_atoms_that_moved_over_0.15_angstrom": {"N6": [0.82, 3.66, 5.72], "N32": [8.41, 5.13, 9.86], "N35": [1.8, 5.57, 4.39], "N61": [8.65, 7.79, 8.48], "Si75": [1.34, 4.67, 2.93], "Si94": [9.38, 6.38, 9.16], "Si100": [0.54, 5.48, 5.57], "Si108": [1.77, 4.89, 8.64], "As112": [-0.32, 5.01, 7.71]}}, {"charge": "0", "unpaired_electrons": 0, "lowest_of_the_charges_tried_at_fermi_levels": "above 1.04 eV and below 2.94 eV", "formation_energy_in_r2scan_ev": 2.69, "bonds_of_the_added_As": "Si at 2.26, Si at 2.27, Si at 2.31 Å", "unpaired_electrons_tried_in_either_method": [0], "starts": {"HSE06": 1, "r²SCAN": 8}, "largest_force_ev_per_angstrom": 0.013, "relaxed_positions_of_atoms_that_moved_over_0.15_angstrom": {"N6": [0.85, 3.62, 5.67], "N32": [8.42, 5.13, 9.9], "Si94": [9.44, 6.31, 9.11], "Si100": [0.51, 5.51, 5.7], "As112": [-0.35, 4.81, 7.72]}}, {"charge": "−1", "unpaired_electrons": 1, "carriers": "some trapped elsewhere in the film", "lowest_of_the_charges_tried_at_fermi_levels": "above 2.94 eV", "formation_energy_in_r2scan_ev": 4.92, "correction_included_in_hse06_ev": 0.03, "bonds_of_the_added_As": "Si at 2.26, Si at 2.27, Si at 2.32 Å", "atoms_with_most_spin": [{"atom": "Si75", "spin": 0.57, "from_the_added_atom_angstrom": 5.0, "bonds": "N at 1.74, N at 1.75, N at 1.77 Å"}], "other_minima": [{"uncorrected_energy_over_this_in_hse06_ev": 1.1, "unpaired_electrons": 1, "carriers": "on or beside the defect"}], "unpaired_electrons_tried_in_either_method": [1], "starts": {"HSE06": 3, "r²SCAN": 12}, "largest_force_ev_per_angstrom": 0.017, "relaxed_positions_of_atoms_that_moved_over_0.15_angstrom": {"N4": [8.96, 1.03, 1.61], "N5": [2.85, 4.25, 2.0], "N6": [0.82, 3.63, 5.62], "N29": [10.23, 2.54, 3.36], "N32": [8.44, 5.12, 9.91], "N35": [1.87, 5.71, 4.54], "Si75": [1.57, 4.83, 3.04], "Si94": [9.47, 6.29, 9.11], "Si100": [0.54, 5.51, 5.68], "Si102": [8.76, 2.51, 2.53], "As112": [-0.34, 4.8, 7.7]}}], "notes_on_the_results": {"warnings": ["In Si₃N₄, in both HSE06 and r²SCAN, a longer search lowered a few sites of defects in place of N by 2 eV or more, as the network rebonded about them, so these formation energies are the least settled."]}}